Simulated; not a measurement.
{"formula": "CaCoIn5", "space_group": "P4/mmm", "property": "orbital make-up of the electronic states", "method": {"name": "r²SCAN, with Löwdin's projections of the states", "program": "our DFT code", "known_error": "In our tests on 61 crystals, our DFT code and VASP agreed within 0.05 eV on a centre and 1 point on a share nine times in ten, but another choice of orbitals often changes a share by 10 to 60% of itself, and typically moves a centre by 0.1 eV, or by 0.3 for an early metal's d and 0.7 for a metal's p."}, "notes": ["Our DFT code projects the states on free atoms' orbitals, made orthogonal by Löwdin's method, and our own script averages over energy, so counts and shares are approximate.", "A shell's centre is the mean energy of the middle 80% of its filled states, over all its element's atoms, and its marks are the means around their 10% and 90% points. Its count includes its share of the bonds, so a formally empty shell has one too.", "Energies are from the Fermi level, and states are counted down to −12 eV, or −17 for In 5s and In 5p. A shell may have gaps between its marks, so its centre is a mean and needn't be a level. Weight in a distant band can pull a mark far out, and the centre too.", "Densities of states are of both spins, and are converged to about 5%, except beside narrow peaks and in dips. Those at the Fermi level are averaged over about 0.1 eV, so beside a steep edge they take in its tail.", "The rest of the states lies in shells that aren't named, such as most elements' outer s, or in no orbital, as between the atoms. Most metals' empty p shells aren't projected on, so their neighbours' counts and shares take in part of that weight.", "The empty d shell of Ca is projected on for the shares, and not for the counts.", "The d shell of Ca is wide enough to take in part of the neighbours' states, so its weight at the Fermi level can be too high.", "These states are calculated without spin–orbit coupling, which would split In 5p.", "The remaining notes are on the crystal's structure and ground state.", "r²SCAN puts the magnetic metals Cr, Fe and Co too low in energy beside many of their compounds, so one that has been made can seem unstable, most of all where that element is among its competing phases."], "caution": "The crystal's structure or ground state is in some doubt; see the notes after the results.", "values": {"filled_shells": {"Co 3d": {"electrons_per_atom": 8.0, "centre_eV": -1.55, "lower_mark_eV": -2.8, "upper_mark_eV": -0.5}, "In 5s": {"electrons_per_atom": 1.2, "centre_eV": -5.48, "lower_mark_eV": -8.5, "upper_mark_eV": -1.9}, "In 5p": {"electrons_per_atom": 2.2, "centre_eV": -3.06, "lower_mark_eV": -7.2, "upper_mark_eV": -0.6}}, "states_at_the_fermi_level_per_eV_per_atom": 0.35, "mean_states_per_eV_per_atom_in_ranges_from_the_fermi_level": {"−1.5 to 0 eV": 0.72, "−0.3 to 0 eV": 0.47, "0 to 0.3 eV": 0.35, "0 to 1.5 eV": 0.43}, "shares_at_the_fermi_level_percent": {"In 5p": 44, "Co 3d": 32, "Ca 3d": 11, "In 5s": 9, "the rest": 3}, "states_at_the_fermi_level_per_eV_per_atom_of_its_element": {"Ca 3d": 0.27, "Co 3d": 0.78, "In 5s": 0.046, "In 5p": 0.21}}, "structure": {"cell": {"a": 4.585, "c": 7.514}, "sites": [["Ca", "1a", 0, 0, 0], ["Co", "1b", 0, 0, 0.5], ["In", "1c", 0.5, 0.5, 0], ["In", "4i", 0, 0.5, 0.3067]], "relaxed_in": "r²SCAN", "starting_structure": "a calculated one from the Alexandria database"}, "ground_state": {"method": "r²SCAN", "program": "our DFT code", "energy_above_hull_meV_per_atom": 31, "magnetic_order": "antiferromagnetic"}, "notes_on_the_results": {"notes": ["Within 1.5 eV of the Fermi level the density of states, per eV and atom and averaged over about 0.1 eV, is highest (1.02) at −1.05 eV. It stays above half of that from −2.68 to −0.33 eV, which reaches beyond those 1.5 eV. Within 1.5 eV of the Fermi level it is lowest (0.33) at +0.05 eV.", "The remaining notes are on the crystal's structure and ground state.", "Only some starts reach its moments, and DFT often gives such a metal moments that the real one lacks, so this one's may not be real."]}, "run_times": {"this_property": ["Our DFT code, r²SCAN single point with density of states, 2 runs (14 atoms, 180 k-points, 900-point k-mesh for the density of states, spin-polarised): 35 to 42 s each on 16 vCPUs (AMD EPYC).", "Of these, the runs added for the analysis of the shells (methods run: r²SCAN) used 9.3 vCPU-minutes.", "Of these, the runs added for the analysis of the Fermi level (methods run: r²SCAN) used 11 vCPU-minutes.", "A calculation may also rest on runs that weren't added for it."]}}